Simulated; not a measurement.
{"formula": "Ni2FeTe6", "space_group": "C2/m", "property": "Bader charges", "method": {"name": "r²SCAN+rVV10, with Bader's analysis of the density", "program": "our DFT code", "known_error": "In our tests on over 100 crystals, our DFT code's and VASP's mean charges of an element differed by 0.01 e in the median, and by about 0.3 e at most, in perchlorates, where our DFT code's match a calculation with all the electrons."}, "notes": ["Sites are numbered by element in the order of the structure's list, and are given only where an element's atoms differ by 0.05 e or more.", "A Bader charge is not an oxidation state: in a salt it's usually smaller, and in an alloy it also counts how the atoms share the space.", "Our own script averages the atoms' charges, and gives any maximum of the density on a bond between two like atoms of a non-metal or metalloid to those atoms.", "Electrons between the atoms, as in an electride, count as an atom's unless the density has a maximum there.", "The values leave out spin–orbit coupling.", "The remaining notes are on the crystal's structure and ground state.", "r²SCAN+rVV10 can give a metal moments that are too large, or that the real one lacks, and can choose the wrong order."], "structure": {"cell": {"a": 12.909, "b": 3.801, "c": 8.517, "beta": 96.96}, "sites": [["Ni", "4i", 0.3321, 0, 0.6683], ["Fe", "2a", 0, 0, 0], ["Te", "4i", 0.0323, 0, 0.3026], ["Te", "4i", 0.3017, 0, 0.3619], ["Te", "4i", 0.3631, 0, 0.9764]], "relaxed_in": "r²SCAN+rVV10", "starting_structure": "a calculated one from the Alexandria database"}, "values": {"mean_charges_e": {"Ni": 0.07, "Fe": 0.38, "Te": -0.09}, "charges_of_unlike_sites_e": {"Te1": -0.08, "Te2": -0.03, "Te3": -0.15}, "mean_basin_volumes_Å3": {"Ni": 12.6, "Fe": 12.1, "Te": 28.4}}, "ground_state": {"method": "r²SCAN+rVV10", "program": "our DFT code", "energy_above_hull_meV_per_atom": 31, "magnetic_order": "antiferromagnetic"}, "run_times": {"this_property": ["Our DFT code, r²SCAN+rVV10 single point with Bader charges (18 atoms, 216 k-points, spin-polarised): 2.9 min on 16 vCPUs (Intel Xeon)."]}}